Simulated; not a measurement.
{"formula": "HfCo4Ru", "space_group": "F-43m", "property": "optical response and colour of a metal", "method": {"name": "r²SCAN", "program": "dft", "known_error": "In our tests on 21 metals, its reflectance near 633 nm missed the measured one by 4 percentage points in the median, but by 19 to 28 in copper, TiN and AuAl₂, and in an earlier test by 38 in VN."}, "notes": ["The spectrum is that of independent particles, without local fields or spin–orbit coupling. The free electrons' damping isn't calculated, but taken as 0.1 eV. The transitions between bands are smeared by 0.1 eV, and their lifetimes, which would smooth peaks and dips, are left out.", "A reflectance is a flat surface's at normal incidence, and the colour is that of its mirror reflection in daylight. They and ε are means over polarisations. The film is free-standing and has that mean ε, and the sunlight is AM1.5G. The sphere is far smaller than the wavelength, and a value for a range is a mean over photon energy. The dip is the lowest clear local minimum from 390 to 750 nm, and its place is only rough.", "These are the figures of the magnetic order that is given, and can change much with that order. The plasma energy and colour can be far off if the moments are false.", "The lowest plasmon is taken as the first energy at which ε₁ rises through zero with an ε₂ under 2, or under 5 if that zero is sharp. The strongest peak of energy loss can lie far higher. Over 8 eV ε₁ often grazes zero, so the plasmon can be many eV wide, and another zero could have counted. Its energy hasn't been tested against measurement.", "The remaining notes are on the crystal's structure and ground state.", "r²SCAN puts the magnetic metals Cr, Fe and Co too low in energy beside many of their compounds, so one that has been made can seem unstable, most of all where that element is among its competing phases.", "The magnetic orders were compared without spin–orbit coupling, which is strong on Ru, and can change which is lowest.", "r²SCAN can give a metal moments that are too large, or that the real one lacks, and can choose the wrong order."], "values": {"unscreened_plasma_energy_of_free_electrons_eV": 3.26, "lowest_plasmon_eV": 9.63, "interband_onset_eV": null, "reflectance_percent": {"450 nm": 56, "550 nm": 54, "633 nm": 61, "650 nm": 62}, "permittivity_at_633_nm": {"ε1": -5.2, "ε2": 24}, "dip_in_reflectance": {"wavelength_nm": 530, "reflectance_percent": 53}, "interband_ε2": {"0.5 eV": 96, "0.75 eV": 92, "1 eV": 55, "1.25 eV": 38, "1.5 eV": 37, "2 eV": 23, "3 eV": 23, "5 eV": 8.1}, "plasmonic_quality_−ε1/ε2_at_633_nm": 0.22, "colour_CIELAB": {"L*": 79, "a*": 5, "b*": -1, "C*": 5}, "sunlight_absorbed_by_an_opaque_piece_percent": 36, "daylight_through_a_10_nm_film_percent": 21, "absorption_of_a_small_sphere_in_water_um2_per_um3": {"400 to 700 nm": 11, "700 to 1350 nm": 3.8}, "mean_interband_ε2_from_800_to_2500_nm": 62}, "structure": {"cell": {"a": 6.744}, "sites": [["Hf", "4a", 0, 0, 0], ["Co", "16e", 0.6257, 0.6257, 0.6257], ["Ru", "4c", 0.25, 0.25, 0.25]], "relaxed_in": "r²SCAN", "starting_structure": "a calculated one from the Alexandria database"}, "ground_state": {"method": "r²SCAN", "program": "dft", "energy_above_hull_meV_per_atom": 102, "magnetic_order": "ferromagnetic"}, "notes_on_the_results": {"notes": ["The mean ε₁ first rises through zero at 0.42 eV, but with an ε₂ of 110 that is too damped to count as a plasmon. The lowest zero that is sharp, or has little loss, is the plasmon at 9.63 eV.", "Up to 8 eV, the mean ε₂ of the transitions between bands has a local peak of 26 at 2.8 eV. It is already over 1 at 0.3 eV, the lowest energy that is looked at, so no onset is given. A clear window, in which it stays under 1 just above the plasmon, is looked for only where the plasmon lies under 5 eV.", "Between 0.5 and 5 eV, a small sphere of it in water absorbs with its most prominent peak at 4.92 eV, where its cross-section for each volume is 67 μm² per μm³ and ε is −2.4 + 7.8i. The sphere's plasmon needs ε₁ near −3.5 and a small ε₂."]}, "run_times": {"this_property": ["r²SCAN single point with independent-particle optics (6 atoms, 11×11×11 k-mesh, 115 bands, k·p interpolation between the k-points, spin-polarised): 3.4 min on 4 vCPUs (Intel Xeon)."]}}